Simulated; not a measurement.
{"formula": "Ba3Bi2(PO4)4", "space_group": "C2/c", "property": "point defect", "of": {"defect": "K on Ba's site", "site": ["Ba", "8f", 0.2166, 0.0622, 0.7744]}, "method": {"name": "DD-RSH-CAM supercell at one k-point, with the atoms held where r²SCAN left them after a search in PBEsol, and corrected for its size", "program": "VASP 6.6.1, with our DFT code for the band gap and the permittivities, and pydefect 0.10.1 for the correction", "known_error": "Four deep acceptors' levels were 0.4 to 1.2 eV deeper than measured."}, "notes": ["VASP then ran DD-RSH-CAM on four of the defect's structures and on the perfect cell, with the atoms held. Those are the states that were stable in r²SCAN or might become so, and the hybrid hasn't tested any other charge. The valence-band top is the perfect cell's highest level, moved by r²SCAN's step from its k-point to the true top, and the gap of 7.4 eV is DD-RSH-CAM's by our DFT code. These values leave out spin–orbit coupling, which narrows the ground state's gap by 0.78 eV. DD-RSH-CAM's share of exact exchange falls from 100% at short range to 31% at long range, which is the inverse of the crystal's electronic permittivity, and is half way between at 0.4 Å.", "Only the nearest neighbours are listed, so longer bonds may be left out.", "In our tests on nine oxides of Zn, Cd or main-group metals, DD-RSH-CAM's gap was always wider than the measured one, by 0.7 eV on average. So this gap may be too wide, and levels may lie nearer one edge or both than is given.", "The remaining notes are on the crystal's structure and ground state.", "With spin–orbit coupling a gap in r²SCAN is usually too narrow, so it needn't be nearer the real one than the gap without."], "caution": "Some of these results are doubtful; see the notes after them.", "structure": {"cell": {"a": 20.474, "b": 8.804, "c": 8.739, "beta": 109.99}, "sites": [["Ba", "4e", 0, 0.0548, 0.25], ["Ba", "8f", 0.2166, 0.0622, 0.7744], ["Bi", "8f", 0.0812, 0.4418, 0.6843], ["P", "8f", 0.1112, 0.2127, 0.9876], ["P", "8f", 0.1447, 0.3061, 0.4508], ["O", "8f", 0.0651, 0.319, 0.4031], ["O", "8f", 0.0737, 0.0889, 0.0467], ["O", "8f", 0.0795, 0.3736, -0.0034], ["O", "8f", 0.0949, 0.1934, 0.7987], ["O", "8f", 0.1695, 0.4263, 0.3517], ["O", "8f", 0.1733, 0.358, 0.6347], ["O", "8f", 0.1708, 0.1485, 0.4386], ["O", "8f", 0.1896, 0.2079, 0.0731]], "relaxed_in": "r²SCAN", "starting_structure": "a measured one from the Crystallography Open Database"}, "values": {"host_band_gap_eV": 7.4, "stable_charges": [0, -1], "further_charges_may_be_stable": true, "transition_levels": [{"charges": "0/-1", "above_valence_band_eV": 2.13, "below_conduction_band_eV": 5.27}]}, "ground_state": {"method": "r²SCAN", "program": "our DFT code", "energy_above_hull_meV_per_atom": 0, "magnetic_order": "none"}, "notes_on_the_results": {"notes": ["Charges from +1 to −1 were calculated, in a supercell of 100 atoms whose images lie 11.1 Å apart. There, at one mean-value k-point, away from Γ, VASP relaxed ten defect structures with PBEsol, and then, with r²SCAN, the best at each charge that the defect held. A relaxation stops, often at its first step in the second functional, once it is predicted to gain under 4 meV more in the first or 8 meV in the second, and that gain is counted. One that runs out of steps may have up to 50 meV left. The size correction (after Kumagai and Oba) uses a static permittivity of 9 to 26 by axis. Of two sites it is on the one that is lowest at a charge of −1, by 0.09 eV in PBEsol. Its other charges were started only there, and on another site its levels may differ.", "As the Fermi level rises through the gap, the defect's charge goes from 0 to −1. (0/−1) lies 2.13 eV above the valence-band top and 5.27 eV below the conduction-band bottom. No positive state was found to be stable in the gap (but no starting structure put a second hole into the first one's distortion).", "Counting from the valence-band top, the study from r²SCAN's energies, in HSE06's gap of 5.5 eV, has (0/−1) at 1.53 eV. That puts (0/−1) 4.00 eV below HSE06's conduction-band bottom. That study's energy at a charge of 0 isn't plain r²SCAN's, whose self-interaction tends to spread a carrier. The trapped hole's energy is taken from its orbital, as calculated in the same structure without that carrier.", "At a charge of −1, it has 10 O at 2.75 to 3.30 Å, where Ba had 10 O at 2.70 to 3.21 Å. At a charge of 0, with one unpaired electron and 91% of the atoms' spin on two O, it has 10 O at 2.77 to 3.33 Å, where Ba had 10 O at 2.70 to 3.21 Å.", "At a charge of 0, DD-RSH-CAM leaves a force of 2.3 eV/Å, net of any in the perfect cell, on an atom, so that state might gain up to some tenths of an eV by relaxing. With self-interaction taken out, the study in r²SCAN traps a hole 1.53 eV from the valence-band top, at a charge of 0. Methods can differ by half an eV or more on such a carrier, even on one structure.", "The remaining notes are on the crystal's structure and ground state.", "The ground state's band edges weren't searched for again with spin–orbit coupling, so its gap with that may be too wide.", "Without spin–orbit coupling, a wide gap in r²SCAN of an oxide of Bi is typically within about 10% of the measured edge of absorption."]}, "run_times": {"this_property": ["Our DFT code, r²SCAN DFPT permittivity and Born charges with their ground state (50 atoms, 16 k-points, further k-points of its own for the field's response): 57 s on 16 vCPUs (AMD EPYC).", "Our DFT code, RPA@r²SCAN dielectric matrix at one q-point with its ground state (50 atoms, 1 k-point, 3,088 empty bands, 100 eV screening cutoff): 3.9 min on 16 vCPUs (Intel Xeon).", "Our DFT code, DD-RSH-CAM single point (50 atoms, 9 k-points): 4.3 min on 16 vCPUs (Intel Xeon).", "Our DFT code, DD-RSH-CAM's screened stand-in single point with band energies (50 atoms, 9 k-points, bands at 2 k-points): 11 min on 16 vCPUs (Intel Xeon).", "Our DFT code, r²SCAN single point (50 atoms, 16 k-points): 9 s on 16 vCPUs (AMD EPYC).", "Our DFT code, HSE06 single point with band energies (50 atoms, 9 k-points, bands at 2 k-points): 3.1 min on 16 vCPUs (AMD EPYC).", "Our DFT code, r²SCAN single point with band energies (50 atoms, 32 k-points, bands at 4 k-points): 10 s on 16 vCPUs (AMD EPYC).", "Our DFT code, r²SCAN DFPT Γ-point phonons, permittivity and Born charges with their ground state (50 atoms, 16 k-points, further k-points of its own for the field's response): 2.1 min on 16 vCPUs (AMD EPYC).", "pydefect, finite-size charge corrections, 21 runs: 2 to 4 s each on 4 vCPUs, summing to 53 s.", "Its runs, timed or not, include those on the perfect crystal, and the semilocal search for the defect's structures."]}}